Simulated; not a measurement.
{"formula": "Li15Ta16O48", "space_group": "R3", "property": "relaxed structure and formation energy", "method": {"name": "r²SCAN", "program": "dft", "known_error": "On oxides and halides in our tests, it missed measured formation enthalpies by 0.07 eV per atom and volumes by 1% on average. Its competing phases and elements may have used one too. Put on one zero, their energies agreed within 0.13 meV per atom in nine of ten, but about one magnetic run in fifty ended in another state."}, "notes": ["A learned potential took the relaxation's first steps, and DFT finished it. No distortion of lower symmetry was looked for, except any that an order of spins or orbitals brings, so the crystal may be unstable against one.", "The values with spin–orbit coupling rest on a further run, with no atom moved and the spins started along c. All the others leave it out.", "The hull is built from a list of measured and predicted phases of these elements, in the same method. Most of those were relaxed by a learned potential and then loosely by DFT, which in a few left the potential's cell as it was.", "In our tests the cohesive energies of 22 transition metals missed by 0.4 eV per atom on average, and a compound carries its elements' errors in proportion.", "The states at the Fermi level are averaged over about 0.1 eV.", "A label such as Li1 counts that element's sites, in the structure's order.", "The formation energy is relative to bcc Li, bcc Ta and O₂ molecules.", "Our list of phases has no other structure of this formula, so none was compared.", "Without a U, r²SCAN can turn an insulating oxide or halide with moments into a metal.", "r²SCAN can give a metal moments that are too large, or that the real one lacks, and can choose the wrong order."], "caution": "Some of these results are doubtful; see the notes after them.", "structure": {"cell": {"a": 10.284, "c": 27.625}, "sites": [["Li", "3a", 0, 0, 0], ["Li", "3a", 0, 0, 0.2496], ["Li", "3a", 0, 0, 0.4978], ["Li", "9b", 0.0031, 0.5007, 0.9971], ["Li", "9b", 0.0007, 0.4999, 0.248], ["Li", "9b", 0.0016, 0.5006, 0.7471], ["Li", "9b", 0.1645, 0.3308, 0.8311], ["Ta", "3a", 0, 0, 0.1403], ["Ta", "3a", 0, 0, 0.3894], ["Ta", "3a", 0, 0, 0.6401], ["Ta", "3a", 0, 0, 0.889], ["Ta", "9b", 0.0018, 0.5007, 0.6396], ["Ta", "9b", 0.0063, 0.5045, 0.3888], ["Ta", "9b", 0.1658, 0.3322, 0.4729], ["Ta", "9b", 0.1672, 0.833, 0.223], ["O", "9b", 0.0029, 0.3137, 0.0209], ["O", "9b", 0.0039, 0.6902, 0.2712], ["O", "9b", 0.0027, 0.6902, 0.7708], ["O", "9b", 0.0055, 0.191, 0.2717], ["O", "9b", 0.0053, 0.8151, 0.5215], ["O", "9b", 0.0051, 0.3143, 0.5221], ["O", "9b", 0.0058, 0.8147, 0.0218], ["O", "9b", 0.01, 0.2048, 0.7727], ["O", "9b", 0.0161, 0.852, 0.6857], ["O", "9b", 0.0175, 0.1602, 0.4384], ["O", "9b", 0.0183, 0.1612, 0.9378], ["O", "9b", 0.0184, 0.8562, 0.1879], ["O", "9b", 0.1694, 0.0246, 0.1038], ["O", "9b", 0.1713, 0.0242, 0.6043], ["O", "9b", 0.1719, 0.1471, 0.3547], ["O", "9b", 0.172, 0.1477, 0.8545]], "relaxed_in": "r²SCAN", "before_relaxation": {"source": "a guess, made by putting other elements into another crystal's structure, and relaxing or resizing it with learned potentials", "space_group": "R3", "cell": {"a": 10.301, "c": 27.69}, "sites": [["Li", "3a", 0, 0, 0], ["Li", "3a", 0, 0, 0.2477], ["Li", "3a", 0, 0, 0.4973], ["Li", "9b", 0.0007, 0.4997, 0.9969], ["Li", "9b", 0.0018, 0.4998, 0.2481], ["Li", "9b", 0.0031, 0.5014, 0.7478], ["Li", "9b", 0.1665, 0.334, 0.8303], ["Ta", "3a", 0, 0, 0.1392], ["Ta", "3a", 0, 0, 0.3902], ["Ta", "3a", 0, 0, 0.6412], ["Ta", "3a", 0, 0, 0.8897], ["Ta", "9b", 0.0014, 0.5009, 0.6403], ["Ta", "9b", 0.0062, 0.5037, 0.3898], ["Ta", "9b", 0.1662, 0.3347, 0.4729], ["Ta", "9b", 0.1664, 0.8327, 0.2233], ["O", "9b", 0.0038, 0.3139, 0.0221], ["O", "9b", 0.0044, 0.6903, 0.2723], ["O", "9b", 0.0038, 0.6904, 0.7722], ["O", "9b", 0.005, 0.1912, 0.2727], ["O", "9b", 0.0055, 0.8146, 0.5225], ["O", "9b", 0.0057, 0.3141, 0.523], ["O", "9b", 0.0059, 0.8137, 0.023], ["O", "9b", 0.008, 0.2005, 0.7731], ["O", "9b", 0.0171, 0.8528, 0.6869], ["O", "9b", 0.0183, 0.1607, 0.4394], ["O", "9b", 0.0187, 0.1613, 0.9391], ["O", "9b", 0.0192, 0.8572, 0.1891], ["O", "9b", 0.1711, 0.0246, 0.1054], ["O", "9b", 0.1723, 0.0258, 0.6057], ["O", "9b", 0.1715, 0.147, 0.3557], ["O", "9b", 0.1721, 0.1478, 0.8557]]}}, "values": {"formation_energy_eV_per_atom": -2.913, "energy_above_hull_meV_per_atom": 22, "cohesive_energy_eV_per_atom": 6.55, "band_gap_eV": 0.0, "states_at_fermi_level_per_eV_per_atom": 0.17, "unenhanced_sommerfeld_coefficient_mJ_per_K2_per_mol_of_atoms": 0.41, "density_g_per_cm3": 7.42, "volume_Å3_per_atom": 10.68, "magnetic_order": "ferromagnetic", "kind_of_order_is_decided_in_this_method": true, "net_moment_μB_per_formula_unit": 1.0, "formation_energy_with_spin_orbit_eV_per_atom": -2.91, "band_gap_with_spin_orbit_eV": 0.0, "states_at_fermi_level_with_spin_orbit_per_eV_per_atom": 0.18, "dimensions_of_bonding": 3, "is_polar": true, "nearest_neighbours_Å": {"Ta–O": 1.89, "Li–O": 2.01}, "neighbours": {"Li1 and Li2": "6 O (3 at 2.03 and 3 at 2.33 Å) [LiO₆ octahedron, uneven bonds, angles 72 to 112°]", "Li3, Li4, Li5, Li6 and Li7": "6 O at 2.01 to 2.32 Å [LiO₆ octahedron, uneven bonds, angles 71 to 112°]", "Ta1, Ta2, Ta3, Ta4, Ta5, Ta6, Ta7 and Ta8": "6 O at 1.89 to 2.12 Å [TaO₆ octahedron, uneven bonds, angles 79 to 100°]", "O1, O3, O11, O12, O13, O14 and O16": "2 Ta at 1.91 to 2.12 Å and 2 Li (1 at 2.03 to 2.06 and 1 at 2.29 to 2.33 Å)", "O2, O4, O5, O6, O7, O10 and O15": "2 Ta at 1.91 to 2.08 Å and 2 Li at 2.03 to 2.28 Å", "O8 and O9": "2 Ta at 1.89 to 2.05 Å and 1 Li at 2.01 to 2.18 Å"}, "shortest_distances_of_other_pairs_Å": {"Li–Ta": 2.97, "Ta–Ta": 3.69, "Li–Li": 3.69}, "lowest_mixture_of_other_formulas": [{"formula": "LiTaO3", "space_group": "R3c", "share_of_atoms": 0.918, "formation_energy_eV_per_atom": -2.946, "structure_is_from": "the Materials Project"}, {"formula": "LiTa3O8", "space_group": "C2/c", "share_of_atoms": 0.076, "formation_energy_eV_per_atom": -3.04, "structure_is_from": "the Materials Project"}, {"formula": "O2", "space_group": "C2/m", "share_of_atoms": 0.006, "formation_energy_eV_per_atom": -0.028, "structure_is_from": "the Materials Project"}], "energy_above_that_mixture_meV_per_atom": 22}, "notes_on_the_results": {"notes": ["Through its 6 O, each Li shares a face with 1 Ta, edges with 3 Ta, and corners with 5 to 6 Li (Li–O–Li 119 to 122°) and 3 Ta. Through its 6 O, each Ta shares a face with 0 to 1 Li, edges with 2 to 3 Li, and corners with 2 to 3 Li and 6 Ta (Ta–O–Ta 140 to 147°).", "The relaxed crystal is itself among the listed phases, one built by analogy with a form of Li₁₅Nb₁₆O₄₈.", "Its Fermi level lies less than 0.1 eV below a gap of about 4.2 eV, with 1 hole between them for every 79 atoms. A functional without exact exchange, or a high symmetry, can spread out a carrier that the real crystal traps."]}, "run_times": {"relaxation_and_ground_state": ["The learned potential PET-MAD, first guess at the structure, which DFT may not use (79 atoms): 25 s on 4 vCPUs (AMD EPYC).", "r²SCAN single point, 17 runs: from 20 s (79 atoms, 3×3×3 k-mesh, light settings) to 2.8 min (79 atoms, 5×5×5 k-mesh) on 16 vCPUs (AMD EPYC), summing to 13 min.", "r²SCAN relaxation, 2 runs (79 atoms, 4×4×4 k-mesh): 1.8 min (7 steps) and 5.2 min (spin-polarised, 11 steps) on 16 vCPUs (AMD EPYC).", "r²SCAN single point with band energies, 2 runs (79 atoms, 5×5×5 k-mesh, spin-polarised): 3.3 min (bands at 19 k-points) and 5.9 min (bands at 68 k-points) on 16 vCPUs (AMD EPYC).", "r²SCAN single point with density of states (79 atoms, 3×3×3 k-mesh, 6×6×6 k-mesh for the density of states, spin-polarised): 2.2 min on 16 vCPUs (AMD EPYC).", "r²SCAN+SOC single point with density of states (79 atoms, 3×3×3 k-mesh, 6×6×6 k-mesh for the density of states): 75 min on 16 vCPUs (AMD EPYC).", "Together these used 29 vCPU-hours."]}}